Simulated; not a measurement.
{"material": "amorphous SiO₂/largely crystalline HfO₂ with an oxide layer of 50% Mg and 50% Sm", "family": "dipole layers between amorphous silica and largely crystalline hafnia", "design": {"dopant": "Mg", "codopant": "Sm", "share": 50}, "added_cations_1e14_per_cm2": {"Mg": 3.63, "Sm": 3.63}, "method": "Learned potentials made this structure. NEP89 quenched the two films, and PET-MAD relaxed them, and then, with every mass set to 25 u, melted the middle of the stack at 5000 K, held it at 3200 K for 4.5 ps, cooled it to 1400 K in 9 ps and then to 100 K, and relaxed it. r²SCAN in our DFT code at 500 eV (PAW, Γ point, dipole correction) then relaxed it for up to 12 steps, towards 0.12 eV/Å. Atoms tagged 0 stayed where the potentials put them, and those tagged 2 moved as one body. The undoped stacks' and crystalline oxides' values were calculated beforehand in our DFT code, with the same PAW files. A threshold shift is the vacuum step of a blank, which is the same stack with a layer of HfO₂, less this stack's. The learned potential is poor for open 4f shells, so it melted Y in place of Sm, and only the DFT relaxation tells the two apart. There Sm is trivalent, with its 4f electrons held in the core, so their levels are left out of the gap.", "check_against_measurements": "This method missed its check: for six elements, differences between mean shifts were 0.32 V off, where 0.25 was allowed and predicting no change gives 0.44. That supports a large change's direction, and not its size. The other quantities are unchecked. No measured shift was compared for Sm.", "limits": "There is no silicon channel, gate metal or fixed charge, and the layer was put at the interface by hand. The potentials have no explicit long-range electrostatics. PET-MAD's energies favour large dipoles more than r²SCAN's do, so it probably exaggerates differences between layers. The slab's free faces can set its gap. The melt's height is fixed by an assumed volume for each oxide, which the added thickness mostly repeats.", "note": "This is one small glass. Its step scatters from glass to glass by 0.6 to 1.2 V, depending on the layer, so only the mean of many is a prediction. A state's shares are as our DFT code divides it among the atoms, and another division would give other shares.", "caution": "Some of these results are doubtful; see the notes after them.", "zero_of_the_shifts": "The blank only adds HfO₂ to HfO₂, which should shift nothing, yet its vacuum step lies 0.26 ± 0.05 V from that of the stack with no layer, for an unknown cause. So the zero of these shifts is unsure by about that much, and those from the blank were mostly more negative than the measured ones.", "threshold_shift_of_all_cells_V": {"mean": -0.436, "standard_error": 0.072, "cells": 128, "mean_from_the_stack_with_no_layer": -0.172}, "r2SCAN": {"vacuum_step_hafnia_less_silica_eV": -0.266, "slab_gap_eV": 4.191, "highest_filled_state_shares": {"O": 0.95, "Si": 0.0, "Hf": 0.05, "Mg": 0.0, "Sm": 0.0}, "lowest_empty_state_shares": {"O": 0.47, "Si": 0.01, "Hf": 0.48, "Mg": 0.01, "Sm": 0.02}, "threshold_shift_V": -1.415, "largest_force_left_eV_per_angstrom": 0.114, "dopants": {"Mg": {"effective_coordination_number": 4.48, "oxygen_bond_angstrom": 2.012, "share_of_its_oxygens_on_Si": 0.64, "share_of_its_oxygens_on_Hf": 0.43}, "Sm": {"effective_coordination_number": 5.05, "oxygen_bond_angstrom": 2.306, "share_of_its_oxygens_on_Si": 0.44, "share_of_its_oxygens_on_Hf": 0.61}}, "Si_O_Si_bridges": 41, "oxygens_on_one_Si": 14, "O_O_bonds": 0}, "structure_from_the_learned_potentials": {"cell_angstrom": [10.5, 10.5, 29.0], "elements": "O O Si O O Si O Si Si O O O Si O O O O O O O O O O Si O O O O O Si Si O Si Si O O O O Si O O O O Si Si O Si Si Si O O Si Si O Si O O O Si O O O Si O Si O O Si O O O Si O O Hf O O O Hf O Hf O O O O O O Hf O O Hf O O O O O Hf O Hf O Hf O Hf O Hf Hf O Hf Hf Hf O Hf O O Hf O O Hf O Hf O Hf O O O O O O O O Hf Hf O Hf O O O O Hf O Hf O O O Mg O O O O O O Mg Mg Sm Sm O O Sm O Sm Mg O", "tags": "101110010000011110111100011001100101111000100010100000101101001000011010121221211211122112111121122211222212222121212122112212211112111222211212111111111111111111", "positions_angstrom": [[6.428, 7.184, 11.15], [4.267, 9.809, 8.872], [4.34, 8.892, 14.1], [8.685, 3.517, 11.487], [3.786, 10.2, 13.392], [1.011, 0.326, 6.825], [6.202, 9.382, 6.952], [8.034, 0.29, 12.323], [4.406, 6.244, 7.293], [1.91, 1.123, 5.723], [3.037, 5.492, 7.684], [6.726, 3.792, 5.264], [10.164, 8.204, 6.712], [1.186, 6.72, 10.009], [4.131, 1.205, 16.018], [5.638, 9.005, 15.027], [9.582, 0.605, 12.621], [7.624, 4.59, 7.682], [2.727, 1.247, 10.087], [7.559, 0.407, 13.918], [2.976, 5.063, 13.527], [4.576, 7.583, 13.085], [8.337, 10.475, 7.942], [10.288, 6.881, 9.254], [7.386, 8.302, 8.991], [2.044, 3.849, 9.449], [7.859, 9.32, 11.558], [5.408, 3.419, 7.546], [9.9, 5.67, 8.248], [2.192, 7.638, 10.933], [4.975, 6.735, 11.751], [10.489, 1.35, 7.53], [3.357, 1.663, 6.25], [2.175, 2.696, 10.582], [8.288, 2.269, 6.61], [0.68, 2.537, 11.182], [3.165, 3.15, 11.792], [0.232, 4.977, 12.233], [7.668, 8.042, 10.565], [9.252, 4.658, 5.76], [2.946, 2.609, 7.531], [0.332, 9.541, 6.099], [3.693, 7.008, 10.777], [2.288, 4.052, 7.859], [7.985, 3.82, 6.292], [8.599, 2.178, 9.246], [7.73, 2.665, 10.512], [4.647, 9.438, 7.331], [2.785, 10.284, 9.4], [0.233, 6.815, 6.077], [1.908, 10.267, 8.049], [6.268, 4.406, 8.535], [8.918, 1.454, 7.849], [4.84, 5.424, 5.928], [9.808, 6.652, 15.322], [10.433, 8.205, 8.326], [2.221, 9.167, 10.405], [6.55, 3.658, 9.945], [7.622, 9.087, 7.605], [9.15, 7.185, 10.516], [4.16, 0.255, 6.478], [5.475, 5.844, 8.502], [10.191, 3.484, 12.066], [4.175, 7.852, 7.084], [10.364, 5.351, 6.715], [8.543, 8.26, 6.553], [1.026, 4.237, 6.858], [4.059, 4.123, 12.817], [5.096, 5.141, 12.062], [4.233, 2.712, 5.334], [7.236, 1.368, 11.364], [5.255, 3.833, 5.949], [7.548, 4.534, 18.32], [6.707, 0.766, 23.676], [6.608, 2.82, 19.419], [6.71, 4.266, 23.686], [1.456, 0.764, 23.676], [8.323, 9.672, 19.091], [2.751, 9.507, 23.307], [0.396, 2.51, 17.818], [9.209, 3.76, 17.413], [9.477, 2.514, 21.917], [5.686, 0.885, 20.009], [8.572, 2.718, 15.822], [5.722, 2.307, 17.763], [9.148, 7.766, 23.728], [6.755, 6.013, 21.724], [6.82, 5.793, 16.885], [2.813, 0.578, 19.74], [6.752, 9.516, 21.719], [1.136, 5.996, 19.535], [0.144, 0.812, 20.064], [5.0, 6.486, 17.614], [0.317, 7.762, 20.042], [6.756, 2.522, 21.722], [10.072, 8.033, 16.119], [1.917, 3.878, 17.207], [1.504, 6.01, 21.724], [2.754, 2.51, 23.31], [6.708, 7.767, 23.677], [6.484, 9.507, 19.592], [8.441, 2.209, 18.73], [8.003, 9.513, 23.302], [4.224, 9.509, 21.917], [0.09, 0.764, 22.202], [8.004, 2.512, 23.306], [5.51, 7.782, 20.066], [8.004, 6.013, 23.309], [2.752, 6.008, 23.312], [0.089, 7.763, 22.203], [3.897, 7.76, 23.734], [4.168, 0.81, 18.009], [3.902, 4.258, 23.736], [9.08, 0.13, 16.276], [5.338, 7.76, 22.206], [0.348, 5.12, 17.73], [4.226, 6.01, 21.923], [9.478, 0.451, 18.26], [1.455, 7.76, 23.679], [0.092, 4.263, 22.207], [2.786, 5.145, 18.629], [1.874, 9.256, 19.54], [9.148, 0.76, 23.727], [9.475, 9.514, 21.911], [3.157, 8.249, 15.108], [3.896, 0.755, 23.73], [1.506, 2.52, 21.723], [6.066, 4.584, 15.62], [0.539, 4.137, 20.134], [0.6, 9.769, 18.088], [4.413, 6.13, 19.428], [5.343, 4.262, 22.21], [2.035, 3.337, 15.378], [1.498, 2.208, 19.697], [2.942, 2.558, 18.272], [4.228, 2.513, 21.923], [1.502, 9.511, 21.72], [9.152, 4.261, 23.73], [5.338, 0.76, 22.204], [7.102, 7.728, 16.771], [9.619, 1.302, 14.583], [1.459, 4.263, 23.684], [5.332, 4.342, 20.035], [9.476, 6.013, 21.92], [2.456, 6.841, 13.945], [0.765, 6.096, 14.854], [2.788, 7.417, 19.628], [0.973, 0.576, 14.925], [8.986, 7.221, 13.99], [1.519, 7.591, 12.397], [4.707, 2.972, 13.762], [10.159, 6.804, 12.421], [4.922, 8.391, 16.825], [2.972, 1.51, 14.259], [1.385, 9.296, 16.136], [8.853, 5.547, 16.118], [3.093, 9.471, 17.688], [6.078, 2.511, 15.527], [10.324, 2.976, 13.625], [7.905, 8.946, 15.299], [1.172, 4.417, 14.007], [5.645, 9.895, 17.864]]}, "structure_after_r2SCAN": {"cell_angstrom": [10.5, 10.5, 29.0], "elements": "O O Si O O Si O Si Si O O O Si O O O O O O O O O O Si O O O O O Si Si O Si Si O O O O Si O O O O Si Si O Si Si Si O O Si Si O Si O O O Si O O O Si O Si O O Si O O O Si O O Hf O O O Hf O Hf O O O O O O Hf O O Hf O O O O O Hf O Hf O Hf O Hf O Hf Hf O Hf Hf Hf O Hf O O Hf O O Hf O Hf O Hf O O O O O O O O Hf Hf O Hf O O O O Hf O Hf O O O Mg O O O O O O Mg Mg Sm Sm O O Sm O Sm Mg O", "tags": "101110010000011110111100011001100101111000100010100000101101001000011010121221211211122112111121122211222212222121212122112212211112111222211212111111111111111111", "positions_angstrom": [[6.478, 6.976, 11.031], [4.267, 9.809, 8.872], [4.468, 8.673, 13.902], [8.631, 3.436, 11.524], [3.892, 9.886, 13.064], [1.011, 0.326, 6.825], [6.202, 9.382, 6.952], [7.967, 0.217, 12.252], [4.406, 6.244, 7.293], [1.91, 1.123, 5.723], [3.037, 5.492, 7.684], [6.726, 3.792, 5.264], [10.164, 8.204, 6.712], [1.196, 6.702, 9.98], [4.172, 0.882, 15.779], [5.766, 8.88, 14.789], [9.545, 0.415, 12.48], [7.624, 4.59, 7.682], [2.738, 1.217, 10.06], [7.528, 0.453, 13.832], [3.141, 4.915, 13.506], [4.681, 7.296, 12.981], [8.337, 10.475, 7.942], [10.288, 6.881, 9.254], [7.386, 8.302, 8.991], [2.068, 3.847, 9.446], [7.722, 9.207, 11.587], [5.408, 3.419, 7.546], [9.9, 5.67, 8.248], [2.243, 7.599, 10.883], [5.0, 6.558, 11.579], [10.489, 1.35, 7.53], [3.357, 1.663, 6.25], [2.092, 2.632, 10.516], [8.288, 2.269, 6.61], [0.551, 2.416, 10.943], [2.972, 3.042, 11.822], [0.323, 4.831, 12.069], [7.658, 7.959, 10.546], [9.252, 4.658, 5.76], [2.946, 2.609, 7.531], [0.332, 9.541, 6.099], [3.737, 6.994, 10.636], [2.288, 4.052, 7.859], [7.985, 3.82, 6.292], [8.599, 2.178, 9.246], [7.698, 2.62, 10.498], [4.647, 9.438, 7.331], [2.784, 10.252, 9.394], [0.233, 6.815, 6.077], [1.908, 10.267, 8.049], [6.268, 4.406, 8.535], [8.918, 1.454, 7.849], [4.84, 5.424, 5.928], [9.905, 6.397, 15.205], [10.433, 8.205, 8.326], [2.206, 9.137, 10.387], [6.543, 3.626, 9.922], [7.622, 9.087, 7.605], [9.164, 7.16, 10.498], [4.16, 0.255, 6.478], [5.475, 5.844, 8.502], [10.19, 3.372, 11.949], [4.175, 7.852, 7.084], [10.364, 5.351, 6.715], [8.543, 8.26, 6.553], [1.026, 4.237, 6.858], [4.107, 3.957, 12.681], [5.022, 4.944, 11.754], [4.233, 2.712, 5.334], [7.19, 1.279, 11.263], [5.255, 3.833, 5.949], [7.624, 4.254, 18.11], [6.86, 0.484, 23.455], [6.717, 2.526, 19.205], [6.863, 3.984, 23.465], [1.609, 0.482, 23.456], [8.443, 9.401, 18.837], [2.904, 9.224, 23.087], [0.538, 2.255, 17.627], [9.349, 3.536, 17.286], [9.63, 2.232, 21.696], [5.823, 0.597, 19.795], [8.768, 2.508, 15.685], [5.848, 1.98, 17.546], [9.302, 7.484, 23.508], [6.908, 5.73, 21.504], [6.903, 5.478, 16.641], [2.955, 0.305, 19.529], [6.905, 9.234, 21.498], [1.282, 5.723, 19.336], [0.266, 0.584, 19.863], [5.106, 6.157, 17.405], [0.471, 7.496, 19.818], [6.909, 2.24, 21.502], [10.122, 7.754, 16.04], [2.049, 3.603, 17.018], [1.657, 5.728, 21.504], [2.907, 2.228, 23.089], [6.861, 7.485, 23.457], [6.611, 9.232, 19.365], [8.578, 1.964, 18.563], [8.156, 9.23, 23.082], [4.377, 9.226, 21.696], [0.243, 0.482, 21.982], [8.157, 2.23, 23.086], [5.652, 7.503, 19.833], [8.157, 5.731, 23.089], [2.906, 5.726, 23.091], [0.242, 7.481, 21.983], [4.05, 7.478, 23.514], [4.28, 0.516, 17.776], [4.055, 3.976, 23.516], [9.292, -0.082, 16.086], [5.491, 7.478, 21.986], [0.494, 4.883, 17.521], [4.379, 5.728, 21.703], [9.61, 0.217, 18.1], [1.609, 7.478, 23.459], [0.246, 3.981, 21.986], [2.924, 4.851, 18.448], [2.043, 8.967, 19.346], [9.301, 0.478, 23.507], [9.628, 9.232, 21.69], [3.345, 8.051, 14.979], [4.049, 0.473, 23.509], [1.659, 2.238, 21.502], [6.201, 4.312, 15.327], [0.662, 3.853, 19.907], [0.746, 9.553, 17.937], [4.556, 5.84, 19.23], [5.496, 3.98, 21.99], [2.142, 3.104, 15.183], [1.655, 1.935, 19.489], [3.09, 2.275, 18.04], [4.382, 2.23, 21.702], [1.655, 9.229, 21.5], [9.305, 3.979, 23.509], [5.491, 0.478, 21.984], [7.126, 7.414, 16.478], [9.728, 1.14, 14.428], [1.612, 3.981, 23.464], [5.45, 4.039, 19.824], [9.629, 5.731, 21.7], [2.592, 6.662, 13.862], [0.875, 5.914, 14.689], [2.94, 7.122, 19.447], [1.05, 0.361, 14.63], [9.093, 6.972, 13.863], [1.629, 7.478, 12.362], [4.841, 2.757, 13.459], [10.294, 6.645, 12.355], [5.025, 8.104, 16.597], [3.042, 1.259, 13.921], [1.45, 9.078, 15.934], [8.968, 5.268, 15.954], [3.236, 9.15, 17.528], [6.234, 2.154, 15.259], [10.439, 2.811, 13.459], [8.025, 8.733, 15.097], [1.313, 4.229, 13.84], [5.784, 9.612, 17.627]]}, "notes_on_the_results": {"known_limit": "Where our DFT code holds a lanthanide's 4f shell in the core, it uses pslibrary's PAW files with an added f projector. That projector was set by agreement with VASP, so a repeat in VASP isn't wholly independent. "}, "run_times": ["melt and quench of 2 cells with the learned potential PET-MAD, 64 runs (162 atoms): 2,073 to 5,385 s each on 4 vCPUs (AMD EPYC, Intel Xeon).", "r²SCAN relaxation in our DFT code, 128 runs (162 atoms): 126 to 837 s each on 16 vCPUs (AMD EPYC, Intel Xeon).", "HSE06 single point in our DFT code, 4 runs (162 atoms): 454 to 574 s each on 16 vCPUs (AMD EPYC)."]}